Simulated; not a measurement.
{"formula": "MnGa2Br6", "space_group": "C2/c", "property": "magnetic ground state among collinear orders", "method": {"name": "r²SCAN+U+rVV10 (U = 1.7 eV on Mn)", "program": "dft", "known_error": "On oxides and halides with a U in our tests, it told rightly whether a magnet has a net moment or is an antiferromagnet in 158 of 184, missed measured ordered moments by 0.3 μB on average, and gave an order to 10 of 11 that really have none. Its competing phases and elements may have used any of our builds. Put on one zero, their energies agreed within 0.13 meV per atom in nine of ten, but about one magnetic run in fifty ended in another state."}, "notes": ["The moments are spins alone, and a site's is that within a sphere whose radius is about 0.4 of its atom's shortest bond.", "In our tests on five chlorides and bromides, the gap in r²SCAN with a U was up to 1.5 eV too narrow."], "caution": "Some of these results are doubtful; see the notes after them.", "values": {"magnetic_order": "antiferromagnetic", "kind_of_order_is_decided_in_this_method": true, "net_moment_μB_per_formula_unit": 0.0, "site_moments_μB": {"Mn": [4.48, -4.48]}, "list_of_orders": [{"order": "spins opposed in all of the Mn–Mn pairs at 3.57 Å and half at 8.57 Å", "energy_meV_per_magnetic_atom": -9.0}, {"order": "the ground state's order (spins opposed in all of the Mn–Mn pairs at 3.57 Å and all at 8.57 Å)", "energy_meV_per_magnetic_atom": -9.0}, {"order": "spins opposed in all of the Mn–Mn pairs at 3.57 Å and none at 8.57 Å", "energy_meV_per_magnetic_atom": -8.9}, {"order": "spins opposed in half of the Mn–Mn pairs at 3.57 Å and all at 8.57 Å", "energy_meV_per_magnetic_atom": -4.7}, {"order": "parallel spins", "energy_meV_per_magnetic_atom": 0}]}, "structure": {"cell": {"a": 14.516, "b": 11.404, "c": 6.626, "beta": 101.48}, "sites": [["Mn", "4e", 0, 0.0517, 0.25], ["Ga", "8f", 0.0837, 0.4238, 0.2598], ["Br", "8f", 0.1084, 0.0901, 0.5992], ["Br", "8f", 0.1682, 0.4194, 0.6208], ["Br", "8f", 0.1263, 0.2542, 0.108]], "relaxed_in": "r²SCAN+U+rVV10 (U = 1.7 eV on Mn)", "starting_structure": "a calculated one from the Alexandria database"}, "ground_state": {"method": "r²SCAN+U+rVV10", "program": "dft", "energy_above_hull_meV_per_atom": 39}, "notes_on_the_results": {"notes": ["By their coarse meshes of k-points, the list's energies can be several meV off.", "The crystal's relaxation moved far from the starting structure.", "Spins are opposed in all of the Mn–Mn pairs at 3.52 Å. The spins form alternating (001) layers, 3.2 Å apart.", "This is the lowest state found from 13 collinear starts. The list's distances and energies, per Mn, are from rougher runs with fewer k-points, on the structure relaxed from parallel spins. With the two compared states relaxed and with the full k-points, this state lies 11.1 meV per Mn below parallel spins. The list leaves out further states, from −4.7 up."]}}